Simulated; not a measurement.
{"formula": "K2CuCrSe4", "space_group": "Fddd", "property": "plasma frequency and Fermi velocity", "method": {"name": "r²SCAN+rVV10", "program": "The DFT code and BoltzTraP2 26.3.1", "known_error": "In our tests on 28 metals, its plasma frequencies missed the measured ones by 13% in the median and were mostly too high, most of all in the magnets Fe and FeSn, at 1.7 and 2.6 times the measured."}, "notes": ["BoltzTraP2 interpolated the bands from 313 irreducible k-points. The sums over the Fermi surface are at 300 K, without spin–orbit coupling. The plasma frequency is Drude's, unscreened. All electrons are taken to have one mean free path λ, which isn't calculated. Correlations that make electrons heavier are left out.", "These are the figures of the magnetic order that is given, and can change much with that order.", "The remaining notes are on the crystal's structure and ground state.", "Without a U, r²SCAN+rVV10 can turn an insulating sulfide or selenide with moments into a metal, as r²SCAN did GaV₄S₈ in our tests, though most such metals had no gap in HSE06 either.", "r²SCAN+rVV10 can give a metal moments that are too large, or that the real one lacks, and can choose the wrong order."], "caution": "The crystal's structure or ground state is in some doubt; see the notes after the results.", "structure": {"origin_choice": 2, "cell": {"a": 5.656, "b": 12.904, "c": 23.024}, "sites": [["K", "16g", 0.125, 0.125, 0.4443], ["Cu", "8a", 0.125, 0.125, 0.125], ["Cr", "8b", 0.125, 0.125, 0.625], ["Se", "32h", 0.1091, 0.2731, 0.9321]], "relaxed_in": "r²SCAN+rVV10", "starting_structure": "a calculated one, made by putting other elements into a structure from the Materials Project or the Crystallography Open Database and relaxing it with the learned potential PET-OMat"}, "values": {"plasma_frequency_eV": 1.2, "rms_fermi_velocity_1e5_m_per_s": 1.83, "resistivity_times_mean_free_path_1e-16_ohm_m2": 68.8, "lowest_plasma_frequency_eV": 0.27, "highest_plasma_frequency_eV": 1.76, "resistivity_times_mean_free_path_along_best_axis_1e-16_ohm_m2": 32.5, "resistivity_times_mean_free_path_along_worst_axis_1e-16_ohm_m2": 800, "spin_polarisation_of_current_percent": 100}, "ground_state": {"method": "r²SCAN+rVV10", "program": "dft", "energy_above_hull_meV_per_atom": 77, "magnetic_order": "ferromagnetic", "kind_of_order_is_decided_in_this_method": false}, "notes_on_the_results": {"notes": ["The plasma frequency is 1.76 eV along a, 1.07 along b and 0.27 along c, with a root mean square of 1.20.", "The resistivity times λ is 32.5 × 10⁻¹⁶ Ω m² along a, 85.8 along b and 800 along c, with a harmonic mean of 68.8.", "The mean plasma frequency is 1.20 eV for the majority spin and 0.00 eV for the minority spin, which add in squares. In these sums the two spins have 0.43 and 0.00 states per eV and atom. With one relaxation time, the current's spin polarisation is 100%, in favour of the majority spin.", "The remaining notes are on the crystal's structure and ground state.", "The magnetic order is undecided, since the lowest states are too close to rank with confidence."]}, "run_times": {"this_property": ["r²SCAN+rVV10 single point with band energies, 5 runs (16 atoms, 320 k-points, spin-polarised): from 44 s (bands at 313 k-points) to 3.1 min (bands at 320 k-points) on 16 vCPUs, summing to 10 min.", "BoltzTraP2, band interpolation and Boltzmann transport, 3 runs (16 atoms): from 3 s (12 bands, 48 irreducible k-points) to 3 s (12 bands, 313 irreducible k-points) on 4 vCPUs (Intel Xeon), summing to 9 s.", "Together these used 2.8 vCPU-hours."]}}